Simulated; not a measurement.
{"formula": "RbTlAgCl6", "space_group": "C2", "property": "refractive index and optical absorption", "method": {"name": "r²SCAN+rVV10 by independent particles, moved to HSE06's gap, without excitons, local fields, phonons or spin–orbit coupling", "program": "dft", "known_error": "We have no test on magnets, and in our tests on 54 other crystals with direct gaps over 1.2 eV, it missed the refractive index measured below the gap by 3% on average."}, "notes": ["The onsets share the error of HSE06's gap. We have no test on such magnets, and in our tests on 44 magnetic insulators of 3d metals HSE06 missed the measured gap by 0.7 eV on average.", "The remaining notes are on the crystal's structure and ground state.", "Without a U, the gap in r²SCAN+rVV10 of a compound with moments on an open d shell can be several times too narrow.", "r²SCAN+rVV10 can choose the wrong magnetic order, or give one to a crystal that really has none."], "caution": "Some of these results are doubtful; see the notes after them.", "structure": {"cell": {"a": 7.091, "b": 11.096, "c": 7.06, "beta": 95.12}, "sites": [["Rb", "2a", 0, 0, 0], ["Tl", "2b", 0, 0.3389, 0.5], ["Ag", "2b", 0, 0.6866, 0.5], ["Cl", "4c", 0.1228, 0.5247, 0.7138], ["Cl", "4c", 0.1805, 0.2069, 0.7409], ["Cl", "4c", 0.1889, 0.8388, 0.6889]], "relaxed_in": "r²SCAN+rVV10", "starting_structure": "a calculated one from the Alexandria database"}, "values": {"refractive_index_at_long_wavelengths": 1.88, "electronic_permittivity": 3.53, "refractive_index_at_589_nm": 2.07, "refractive_index_at_589_nm_by_polarisation": {"at 33° from c": 1.87, "at 39° from a": 2.13, "nearly perpendicular to the ac plane": 2.19}, "birefringence_at_long_wavelengths": 0.235, "birefringence_at_589_nm": 0.316, "abbe_number": null, "onset_of_direct_absorption_at_1_per_μm_eV": 1.72, "onset_above_band_gap_eV": 0.07, "onset_of_direct_absorption_at_10_per_μm_eV": 2.68, "direct_absorption_at_589_nm_per_μm": 3.6, "efficiency_of_an_ideal_solar_cell_0.5_μm_thick_by_direct_absorption_percent": 14.3}, "ground_state": {"method": "r²SCAN+rVV10", "program": "dft", "energy_above_hull_meV_per_atom": 54, "magnetic_order": "antiferromagnetic", "kind_of_order_is_decided_in_this_method": false}, "notes_on_the_results": {"notes": ["Every transition is moved up by 0.98 eV, which makes the least direct gap 1.72 eV, as in HSE06. The band gap in HSE06 is 1.66 eV, and without phonons nothing is absorbed between the two.", "The transition across r²SCAN+rVV10's least direct gap is forbidden or nearly so: its Kane energy 2|p|²/m is under 0.01 eV. No transition at that point up to 3.0 eV higher has a mean Kane energy of 1 eV.", "Up to 9 eV, the mean ε₂, smoothed by 0.1 eV, has 6 peaks, of which the lowest in energy and the most prominent are 0.32 at 2.1 eV, 1.7 at 2.8 eV, 2.3 at 3.7 eV and 2.7 at 5.6 eV.", "Light of 589 nm lies above the direct gap, so the index there is the real part of a complex one, which we haven't tested and which can change fast with the wavelength. The mean index rises by 0.2994 from 656 to 486 nm, for an Abbe number of 3.5, which doesn't count, since the crystal absorbs at or near those wavelengths.", "Sunlight (AM1.5G) offers 23.9 mA/cm² above the band gap of 1.66 eV, of which a film 500 nm thick on a mirror, with no reflection at its front, absorbs 11.6 by direct transitions. With only the radiative loss of a perfect absorber with that gap, a film's efficiency would be 14.3%. That is as uncertain as the absorption near the edge.", "The shift exceeds the gap that it corrects, so the strength of the absorption near the edge is uncertain. Where that absorption is strong, the index is uncertain too, even at long wavelengths. In a magnet one shift for all transitions is crude, and those within an ion's own shell, which colour many such crystals, are missing. If p, d or f levels of Tl form a band edge, spin–orbit coupling mixes them, which can brighten a weak or forbidden transition, though not one that parity forbids.", "The remaining notes are on the crystal's structure and ground state.", "The magnetic order is undecided, since the lowest states are too close to rank with confidence.", "The gap depends on the order: in r²SCAN+rVV10 and on the same k-points, another state, with a net moment of 1.0 μB per formula unit, has a gap that is 0.09 eV narrower."]}, "run_times": {"this_property": ["HSE06 single point with band energies (18 atoms, 18 k-points, bands at 7 k-points, spin-polarised): 82 s on 32 vCPUs (Intel Xeon).", "r²SCAN+rVV10 single point with independent-particle optics (18 atoms, 72 k-points, 36-point k-mesh for the optics, 180 bands, k·p interpolation between the k-points, spin-polarised): 2.4 min on 16 vCPUs (Intel Xeon).", "r²SCAN+rVV10 single point with independent-particle optics (18 atoms, 72 k-points, 1 k-point for the optics, 29 empty bands, spin-polarised): 2.4 min on 16 vCPUs (Intel Xeon).", "Together these used 2.0 vCPU-hours."]}}